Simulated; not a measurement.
{"reaction": "HfCl4(py) → HfCl4 + pyridine", "what": "Loss of py from tetrachloro(pyridine)hafnium as a neutral molecule, in the gas", "ligands": {"py": "pyridine"}, "about": "Each species is calculated as one uncharged molecule in vacuum, in its lowest form found, whatever its form in a real solid, liquid or vapour. Molecules are chosen to fill series, and some have never been made.", "series": ["Loss of py from MCl4(py) as a neutral molecule, in the gas", "Loss of L from HfCl4L as a neutral molecule, in the gas", "Loss of py from Hf(py)Z4 as a neutral molecule, in the gas"], "method": {"program": "The DFT code, in Gaussian basis sets, with all electrons and scalar relativity (X2C).", "structures": "Shapes, conformers and spins were searched with the learned potential OrbMol-v2. The lowest few of each spin were then relaxed in PBE0-D3(BJ), which also gave the harmonic vibrations. That used x2c-TZVPPall on C and H, and the energies' basis on other atoms.", "energies": "Single points on those structures, each with a search for lower electronic states, in x2c-TZVPPall (quadruple zeta from K on) with added diffuse functions, and with no counterpoise correction. Open shells are unrestricted, and so is a singlet where that lowers it. Each species has the spin that is lowest in ωB97M-V, which is the main method. ωB97M(2) is a double hybrid.", "CCSD(T)": "On restricted Hartree–Fock orbitals, in x2c-TZVPPall, plus MP2's change on going to x2c-QZVPPall with added diffuse functions. Hf to Hg instead have cc-pwCVTZ-PP and cc-pwCVQZ-PP, with core potentials. The valence is correlated, with any shells just under it, and the rest is frozen. It isn't extrapolated to a complete basis.", "thermal_terms": "An ideal gas at 1 bar, of rigid rotors with PBE0-D3(BJ)'s unscaled harmonic vibrations. The entropy of modes under about 100 cm⁻¹ is damped by Grimme's formula. Only one conformer counts, so entropies and free energies of floppy molecules are rough. All the methods share these terms, and the spin–orbit shift.", "charges_and_bond_orders": "Intrinsic charges and spin populations come from the DFT code's own form of intrinsic atomic orbitals, and bond orders are Wiberg–Mayer indices in similar orbitals.", "spin_orbit_coupling": "Its shift is that of self-consistent two-component PBE0, in a triple-zeta basis with spin–orbit core potentials on heavy atoms. A light degenerate radical has its first-order lowering instead, and a free F, Cl or Br atom has its hydride's shift plus that lowering (an atom's from the DFT code's built-in PBE atom)."}, "check_against_measurements": "This reaction counts as unchecked, as the check had too few cases like it. On 25 measured binding enthalpies of neutral ligands (mostly CO on transition metals, and amines and ethers on group 13), ωB97M-V is off by a mean of 13 kJ/mol (12%), and misses the marks that were set beforehand.", "check_of_the_search": "Of 139 random reactions that were searched again, with 2.5 times the effort and other random starts, 0 of 263 species and 2 of 32 saddles came out over 4 kJ/mol lower. The largest fall in a barrier was 41 kJ/mol (13%). The reaction enthalpies moved by a mean of 0.1 kJ/mol (0.04%). That leaves out 1 whose repeat hadn't ended.", "products_less_reactants": {"enthalpy_at_298_K_kJ_per_mol": {"ωB97M-V": 97.2, "PBE0-D3(BJ)": 93.2, "r²SCAN-D4": 90.7, "ωB97M(2)": 100.8, "CCSD(T)": 98.6}, "agreement": "The 5 values agree on its sign. They span 10 kJ/mol, or 10% of ωB97M-V's.", "its_parts_kJ_per_mol": {"ωB97M-V electronic energy": 104.6, "spin–orbit shift": -0.2, "PBE0-D3(BJ) zero-point energy": -5.7, "heating to 298 K": -1.5}, "PBE0-D3(BJ)_entropy_at_298_K_J_per_mol_K": 153, "ωB97M-V_Gibbs_energy_at_1_bar_kJ_per_mol": {"298 K": 52, "500 K": 19, "700 K": -13}, "D3(BJ)_dispersion's_part_of_PBE0's_value_kJ_per_mol": 19.6}, "the_broken_bond_in_PBE0-D3(BJ)": {"ligand": "py", "distances_Å": {"Hf–N": 2.424}, "bond_order": 0.32, "relaxed_force_constant_N_per_m": 81, "ligand's_intrinsic_charge_e": 0.19, "ligand's_Bader_charge_e": 0.07, "electronic_energy_to_part_the_unrelaxed_fragments_kJ_per_mol": 141, "their_relaxation_afterwards_kJ_per_mol": {"the rest": -39, "the ligand": -1}}, "ceilings_on_the_rate": {"method": "A rough ceiling, as no path was searched: the equilibrium constant, times the rate at which the two products would rejoin if every collision of hard spheres 5 Å across did so, and at most kT/h. A barrier to rejoining, a change of spin or the need to line up makes the real rate lower, perhaps by powers of ten. It's the forward rate alone, in the high-pressure limit, so a small molecule at a reactor's pressure can be far slower, and a surface far faster. The rates aren't checked against measurements, and an error of 10 kJ/mol changes one 8-fold at 300 °C. The methods share their entropies, whose error can be tenfold too, and isn't in the spread.", "200 °C": {"log10_of_the_rate_per_s": {"ωB97M-V": 7.1, "PBE0-D3(BJ)": 7.6, "r²SCAN-D4": 7.8, "ωB97M(2)": 6.7, "CCSD(T)": 7.0}, "spread_across_methods_in_powers_of_ten": 1.1, "in_ωB97M-V": {"set_by": "the products' parting", "ΔH_kJ_per_mol": 95, "log10_of_the_prefactor_of_exp(−ΔH/RT)_per_s": 17.6}}, "300 °C": {"log10_of_the_rate_per_s": {"ωB97M-V": 9.0, "PBE0-D3(BJ)": 9.4, "r²SCAN-D4": 9.6, "ωB97M(2)": 8.7, "CCSD(T)": 8.9}, "spread_across_methods_in_powers_of_ten": 0.9, "in_ωB97M-V": {"set_by": "the products' parting", "ΔH_kJ_per_mol": 93, "log10_of_the_prefactor_of_exp(−ΔH/RT)_per_s": 17.5}}, "400 °C": {"log10_of_the_rate_per_s": {"ωB97M-V": 10.3, "PBE0-D3(BJ)": 10.6, "r²SCAN-D4": 10.8, "ωB97M(2)": 10.0, "CCSD(T)": 10.2}, "spread_across_methods_in_powers_of_ten": 0.8, "in_ωB97M-V": {"set_by": "the products' parting", "ΔH_kJ_per_mol": 91, "log10_of_the_prefactor_of_exp(−ΔH/RT)_per_s": 17.4}}}, "species": [{"species": "HfCl4(py)", "name": "tetrachloro(pyridine)hafnium", "formula": "C5H5Cl4HfN", "spin": "singlet", "starts_relaxed": {"by the learned potential": 40, "by DFT, until clearly higher": 3}, "in_PBE0-D3(BJ)": {"bonds_to_the_centre": [{"ligand": "Cl", "count": 3, "distances_Å": {"Hf–Cl": 2.336}, "bond_order": 1.02, "relaxed_force_constant_N_per_m": 227, "ligand's_intrinsic_charge_e": -0.34}, {"ligand": "Cl", "count": 1, "distances_Å": {"Hf–Cl": 2.346}, "bond_order": 0.96, "relaxed_force_constant_N_per_m": 211, "ligand's_intrinsic_charge_e": -0.36}, {"ligand": "py", "count": 1, "distances_Å": {"Hf–N": 2.424}, "bond_order": 0.32, "relaxed_force_constant_N_per_m": 81, "ligand's_intrinsic_charge_e": 0.19}], "angles_degrees": {"Cl–Hf–Cl": [96, 97, 117, 119], "Cl–Hf–N": [82, 85, 179]}, "centre's_charge_e": {"intrinsic": 1.23, "Bader": 2.48}, "dipole_moment_D": 7.97, "highest_filled_level_eV": -8.49, "orbital_gap_eV": 6.09, "zero_point_energy_kJ_per_mol": 252.4, "entropy_at_298_K_J_per_mol_K": 497, "strongest_harmonic_infrared_bands_[cm⁻¹,km/mol]": [[346, 47], [367, 234], [715, 53], [1491, 39], [1679, 44]], "atoms_Å": "Hf 0.000 0.000 0.000; Cl -1.226 1.116 -1.645; Cl 1.257 -1.348 -1.442; Cl 1.055 1.884 0.904; Cl -1.851 -0.920 1.109; C 0.830 -1.897 2.673; C 1.641 -2.528 3.599; C 3.012 -2.374 3.503; C 3.521 -1.591 2.480; C 2.644 -0.997 1.597; N 1.316 -1.143 1.685; H -0.246 -1.992 2.712; H 1.192 -3.127 4.379; H 3.674 -2.855 4.212; H 4.585 -1.438 2.360; H 3.010 -0.380 0.787"}}, {"species": "HfCl4", "name": "hafnium tetrachloride", "formula": "Cl4Hf", "spin": "singlet", "starts_relaxed": {"by the learned potential": 16, "by DFT, until clearly higher": 3}, "in_PBE0-D3(BJ)": {"bonds_to_the_centre": [{"ligand": "Cl", "count": 4, "distances_Å": {"Hf–Cl": 2.302}, "bond_order": 1.08, "relaxed_force_constant_N_per_m": 263, "ligand's_intrinsic_charge_e": -0.31}], "angles_degrees": {"Cl–Hf–Cl": [109, 110]}, "centre's_charge_e": {"intrinsic": 1.23, "Bader": 2.42}, "dipole_moment_D": 0.0, "highest_filled_level_eV": -9.7, "orbital_gap_eV": 7.6, "zero_point_energy_kJ_per_mol": 12.5, "entropy_at_298_K_J_per_mol_K": 368, "strongest_harmonic_infrared_bands_[cm⁻¹,km/mol]": [[103, 8], [397, 250]], "atoms_Å": "Hf 0.000 0.000 0.000; Cl 0.549 -2.233 0.125; Cl 0.094 0.694 -2.193; Cl 1.488 1.227 1.257; Cl -2.131 0.312 0.813"}}, {"species": "pyridine", "name": "pyridine", "formula": "C5H5N", "smiles": "c1ccncc1", "spin": "singlet"}], "run_times": ["search over shapes, conformers and spins, with the learned potential OrbMol-v2, 3 runs (5 to 16 atoms): 12 to 84 s each on 4 vCPUs (AMD EPYC).", "PBE0-D3(BJ) relaxations and vibrations, in the DFT code (16 atoms): 644 s on 8 vCPUs (AMD EPYC).", "single points in four functionals, with PBE0's charges and bond orders, in the DFT code (16 atoms): 210 s on 8 vCPUs (AMD EPYC).", "PBE0-D3(BJ) relaxations and vibrations, in the DFT code, 2 runs (5 to 11 atoms): 23 to 268 s each on 4 vCPUs (AMD EPYC).", "single points in four functionals, with PBE0's charges and bond orders, in the DFT code, 2 runs (5 to 11 atoms): 44 to 47 s each on 4 vCPUs (AMD EPYC).", "PBE0 single points without and with spin–orbit coupling, in the DFT code (16 atoms): 34 s on 8 vCPUs (AMD EPYC).", "CCSD(T) in a triple-zeta basis, and MP2 in a quadruple-zeta one, in the DFT code (16 atoms): 29 s on one H100.", "PBE0 single points without and with spin–orbit coupling, in the DFT code, 2 runs (5 to 11 atoms): 5 to 9 s each on 4 vCPUs (AMD EPYC).", "CCSD(T) in a triple-zeta basis, and MP2 in a quadruple-zeta one, in the DFT code, 2 runs (5 to 11 atoms): 17 to 23 s each on 16 vCPUs (AMD EPYC).", "PBE0-D3(BJ) single points of the two unrelaxed fragments, in the DFT code (5 atoms): 12 s on 8 vCPUs (AMD EPYC)."]}